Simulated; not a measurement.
{"material": "amorphous B₀.₆Al₀.₄O₀.₉₁N₀.₃₉ on 4H-SiC", "family": "amorphous insulators on GaN and silicon carbide", "design": {"channel": "4H-SiC", "host": "B", "guest": "Al", "share": 0.4, "nitrogen": 0.3}, "what": "one cell of amorphous B₀.₆Al₀.₄O₀.₉₁N₀.₃₉", "formula": "Al24B36N24O54", "method": "Quenched from the melt with the learned potential PET-MAD, which also gave the vibrations, and relaxed with its cell in r²SCAN (our DFT code). The gap with vibrations is from one snapshot, so its difference from the gap at rest is noisy. A gap is at Γ. It passes over one filled level for every 20 anions, and up to as many empty ones that are spread over fewer than ten atoms. The optical permittivity is from r²SCAN in VASP.", "check_against_measurements": {"summary": "Barriers for holes were compared with 18 photoemission values from three groups, mostly of simple oxides on GaN. A change of insulator within one group's values was 0.63 eV off, against 1.03 eV for predicting no change, but among the metal oxides alone it was hardly better than predicting no change. Barriers for electrons failed the same check (1.6 eV off, no better than no change), and oxynitrides, the interface's own dipole and the other properties are unchecked.", "properties": {"barrier for holes": {"bar": "missed, with an error in a change of 0.63 eV, where 0.5 was allowed and predicting no change gives 1.03", "least_change_taken_as_resolved": "0.65 eV"}}, "failed": {"barrier for electrons": "an error in a change of 1.63 eV, against a bar of 0.50 and 1.60 for predicting no change"}}, "known_limit": "Against 12 measured cases on GaN and SiC, ten of this method's conduction edges were within about 0.8 eV, as often high as low. MgO's was about 3 eV too low, and that of an oxide of Al and Ti 1.5 eV too high. So a change in the barrier for electrons between insulators was no better than predicting none.", "caveats": ["By our own rule, a cell is partly crystallised if its cations' strongest Bragg peak is over half a perfect crystal's. Glassy ones have 0.15 to 0.4 of it, and some lie between.", "The hybrid's gaps of these glasses can miss those of real films by about 2 eV either way. Silica's is 9.9 eV against a measured 8.9 (Afanas'ev and Stesmans, 2000), and MgO's barriers on GaN are 2.3 eV for holes and 0.1 for electrons, against a measured 1.2 and 2.8 (Supardan and colleagues, 2019)."], "quench_ps": 14.7, "partly_crystallised": false, "density_g_cm3": 2.476, "optical_permittivity_zz": 2.867, "gap_ev": {"r2scan": 4.193, "hse06": 5.117, "dielectric_dependent_pbe0": 6.734, "dielectric_dependent_pbe0_with_vibrations": 6.454}, "cations": {"Al": {"anions_around": 4.333, "median_bond_angstrom": 1.824}, "B": {"anions_around": 3.0, "median_bond_angstrom": 1.412}}, "largest_force_left_ev_angstrom": 0.055, "structure_from_learned_potential": {"lattice_angstrom": [[11.482, 0.0, 0.0], [0.0, 11.482, 0.0], [0.0, 0.0, 11.482]], "sites_fractional": [["O", 0.6081, 0.1819, 0.1683], ["Al", 0.8252, 0.9467, 0.2943], ["B", 0.4845, 0.8333, 0.3194], ["Al", 0.433, 0.1026, 0.4096], ["O", 0.7215, 0.1219, 0.9488], ["O", 0.9062, 0.5871, 0.7788], ["Al", 0.8601, 0.5451, 0.37], ["B", 0.0448, 0.4598, 0.4908], ["N", 0.4126, 0.2645, 0.4395], ["B", 0.3458, 0.2604, 0.3316], ["O", 0.9623, 0.7496, 0.1538], ["O", 0.1386, 0.0137, 0.7468], ["B", 0.2052, 0.9286, 0.0836], ["Al", 0.473, 0.5621, 0.6368], ["N", 0.7738, 0.6056, 0.6281], ["B", 0.9741, 0.2497, 0.0264], ["N", 0.9559, 0.953, 0.2109], ["B", 0.4955, 0.022, 0.8581], ["O", 0.5039, 0.4733, 0.1193], ["Al", 0.8648, 0.647, 0.1192], ["O", 0.9753, 0.6844, 0.602], ["O", 0.5196, 0.7577, 0.0252], ["O", 0.3938, 0.2781, 0.0111], ["Al", 0.1494, 0.8009, 0.9285], ["N", 0.5605, 0.7414, 0.3631], ["B", 0.8919, 0.6287, 0.6624], ["O", 0.7544, 0.6672, 0.4169], ["Al", 0.7118, 0.2734, 0.956], ["B", 0.64, 0.2943, 0.1909], ["Al", 0.97, 0.2376, 0.6211], ["B", 0.2841, 0.7529, 0.6797], ["B", 0.6824, 0.7415, 0.3483], ["N", 0.0959, 0.9439, 0.374], ["O", 0.4941, 0.8639, 0.2037], ["N", 0.5783, 0.6043, 0.5258], ["O", 0.0237, 0.8519, 0.8231], ["N", 0.672, 0.7118, 0.846], ["O", 0.1052, 0.3388, 0.2865], ["O", 0.1987, 0.7851, 0.2748], ["B", 0.5041, 0.6645, 0.4477], ["Al", 0.7263, 0.5474, 0.7765], ["O", 0.2158, 0.5778, 0.3106], ["O", 0.3781, 0.5944, 0.9246], ["B", 0.2231, 0.0957, 0.2373], ["B", 0.7003, 0.6218, 0.5315], ["B", 0.4706, 0.2196, 0.9466], ["O", 0.0884, 0.4371, 0.9029], ["Al", 0.3931, 0.7953, 0.0994], ["Al", 0.0874, 0.2934, 0.8467], ["O", 0.4774, 0.037, 0.55], ["O", 0.0701, 0.2075, 0.9699], ["B", 0.6337, 0.1021, 0.2595], ["Al", 0.3841, 0.387, 0.1124], ["O", 0.1172, 0.741, 0.4528], ["O", 0.9013, 0.5386, 0.0167], ["O", 0.687, 0.945, 0.0548], ["B", 0.4099, 0.345, 0.5214], ["B", 0.112, 0.8932, 0.7365], ["B", 0.8557, 0.3482, 0.513], ["O", 0.2575, 0.0913, 0.5961], ["Al", 0.6741, 0.8557, 0.763], ["B", 0.9032, 0.8446, 0.8287], ["Al", 0.2372, 0.4156, 0.6605], ["O", 0.2457, 0.4591, 0.0884], ["Al", 0.0145, 0.9699, 0.5065], ["O", 0.335, 0.3586, 0.2589], ["O", 0.6078, 0.9675, 0.864], ["O", 0.7443, 0.0676, 0.269], ["Al", 0.2243, 0.6169, 0.473], ["N", 0.9782, 0.3693, 0.5365], ["N", 0.818, 0.2396, 0.5631], ["B", 0.0517, 0.2479, 0.2282], ["O", 0.8247, 0.8917, 0.7563], ["N", 0.0985, 0.1274, 0.2466], ["Al", 0.6095, 0.3487, 0.7517], ["Al", 0.5352, 0.6438, 0.9236], ["O", 0.6116, 0.2559, 0.6328], ["B", 0.2493, 0.68, 0.25], ["Al", 0.8577, 0.4042, 0.1021], ["N", 0.3146, 0.1453, 0.3048], ["N", 0.6881, 0.0701, 0.5633], ["O", 0.4717, 0.1006, 0.9443], ["B", 0.7039, 0.1974, 0.5867], ["O", 0.2525, 0.0044, 0.1619], ["N", 0.7859, 0.4254, 0.443], ["O", 0.4009, 0.8745, 0.3935], ["O", 0.0471, 0.105, 0.5868], ["B", 0.5861, 0.996, 0.5837], ["O", 0.8394, 0.5332, 0.2199], ["B", 0.7798, 0.0166, 0.5121], ["O", 0.213, 0.8187, 0.7777], ["N", 0.3883, 0.4248, 0.6025], ["O", 0.8666, 0.7754, 0.9213], ["O", 0.5529, 0.0596, 0.3323], ["B", 0.755, 0.7336, 0.9385], ["B", 0.083, 0.7415, 0.581], ["O", 0.4204, 0.9947, 0.7775], ["N", 0.8764, 0.3037, 0.9614], ["B", 0.677, 0.018, 0.9652], ["B", 0.3449, 0.5923, 0.808], ["B", 0.0009, 0.8623, 0.1377], ["O", 0.2646, 0.5021, 0.7929], ["O", 0.5584, 0.2789, 0.8834], ["O", 0.3305, 0.6762, 0.1676], ["B", 0.6047, 0.4594, 0.0608], ["B", 0.155, 0.0774, 0.6469], ["O", 0.6262, 0.5278, 0.967], ["O", 0.5714, 0.5004, 0.745], ["O", 0.0035, 0.5403, 0.4139], ["O", 0.7291, 0.8149, 0.2635], ["O", 0.1866, 0.68, 0.6257], ["O", 0.0725, 0.8662, 0.6162], ["B", 0.7, 0.3803, 0.3768], ["N", 0.6874, 0.3651, 0.0914], ["B", 0.1339, 0.8278, 0.3665], ["B", 0.8619, 0.3236, 0.8395], ["O", 0.1661, 0.2945, 0.7167], ["Al", 0.2016, 0.4401, 0.239], ["Al", 0.9966, 0.5606, 0.9004], ["O", 0.1246, 0.6469, 0.9379], ["N", 0.8614, 0.957, 0.4593], ["N", 0.7552, 0.3805, 0.8086], ["B", 0.3669, 0.7996, 0.4884], ["O", 0.1635, 0.4777, 0.5293], ["N", 0.6283, 0.3396, 0.3031], ["Al", 0.3596, 0.9868, 0.6422], ["O", 0.6003, 0.8912, 0.635], ["Al", 0.2173, 0.5187, 0.9482], ["N", 0.3783, 0.6724, 0.4657], ["Al", 0.6324, 0.8218, 0.1204], ["N", 0.3246, 0.8424, 0.5933], ["N", 0.3838, 0.67, 0.7231], ["N", 0.9611, 0.2807, 0.147], ["O", 0.7356, 0.7127, 0.0581], ["O", 0.9501, 0.2774, 0.7692], ["N", 0.0953, 0.8823, 0.0565], ["O", 0.2898, 0.8664, 0.0121], ["B", 0.0476, 0.0136, 0.2715]]}, "structure_after_r2scan": {"lattice_angstrom": [[11.478, 0.131, -0.07], [0.131, 11.149, 0.094], [-0.07, 0.094, 11.723]], "sites_fractional": [["O", 0.5963, 0.178, 0.1713], ["Al", 0.8286, 0.9446, 0.2957], ["B", 0.4849, 0.8438, 0.3211], ["Al", 0.4339, 0.0892, 0.4063], ["O", 0.7219, 0.1241, 0.945], ["O", 0.9057, 0.5858, 0.7805], ["Al", 0.8594, 0.5434, 0.3645], ["B", 0.0422, 0.46, 0.4921], ["N", 0.4149, 0.2607, 0.437], ["B", 0.3512, 0.2585, 0.3289], ["O", 0.9655, 0.7498, 0.1483], ["O", 0.1402, 0.0182, 0.745], ["B", 0.2034, 0.931, 0.0803], ["Al", 0.4728, 0.5615, 0.6322], ["N", 0.7744, 0.6056, 0.629], ["B", 0.9757, 0.2448, 0.0275], ["N", 0.961, 0.9511, 0.2172], ["B", 0.4946, 0.0225, 0.8555], ["O", 0.5046, 0.4766, 0.1221], ["Al", 0.8667, 0.6481, 0.1179], ["O", 0.9789, 0.6763, 0.6045], ["O", 0.5162, 0.7596, 0.0272], ["O", 0.3929, 0.2839, 0.0088], ["Al", 0.1491, 0.8058, 0.9282], ["N", 0.5623, 0.7517, 0.3701], ["B", 0.8929, 0.6254, 0.6641], ["O", 0.7557, 0.6669, 0.4182], ["Al", 0.7117, 0.2792, 0.9531], ["B", 0.6386, 0.2904, 0.1896], ["Al", 0.965, 0.239, 0.6283], ["B", 0.2854, 0.7526, 0.6783], ["B", 0.6829, 0.744, 0.35], ["N", 0.0964, 0.95, 0.3815], ["O", 0.4919, 0.8647, 0.2046], ["N", 0.5805, 0.5992, 0.5233], ["O", 0.0238, 0.8578, 0.824], ["N", 0.6726, 0.7114, 0.8477], ["O", 0.1065, 0.3419, 0.2775], ["O", 0.1922, 0.7891, 0.2808], ["B", 0.5065, 0.6677, 0.4485], ["Al", 0.7248, 0.5487, 0.7741], ["O", 0.2198, 0.5778, 0.3146], ["O", 0.3776, 0.5948, 0.9211], ["B", 0.2301, 0.0923, 0.235], ["B", 0.7024, 0.6179, 0.531], ["B", 0.4682, 0.2228, 0.9445], ["O", 0.091, 0.4338, 0.9026], ["Al", 0.3906, 0.8014, 0.1007], ["Al", 0.089, 0.2856, 0.8502], ["O", 0.4774, 0.0369, 0.5504], ["O", 0.072, 0.1994, 0.9733], ["B", 0.632, 0.097, 0.2597], ["Al", 0.3853, 0.39, 0.1128], ["O", 0.1156, 0.7391, 0.4573], ["O", 0.9023, 0.5381, 0.0175], ["O", 0.6784, 0.9494, 0.0557], ["B", 0.4085, 0.3402, 0.5194], ["B", 0.1123, 0.8945, 0.7358], ["B", 0.8526, 0.3491, 0.5154], ["O", 0.2569, 0.101, 0.5973], ["Al", 0.6763, 0.8565, 0.7623], ["B", 0.9037, 0.8479, 0.8283], ["Al", 0.2369, 0.4108, 0.6627], ["O", 0.2454, 0.4644, 0.0882], ["Al", 0.0133, 0.9724, 0.5093], ["O", 0.3395, 0.3597, 0.256], ["O", 0.6093, 0.9692, 0.8618], ["O", 0.7461, 0.07, 0.2667], ["Al", 0.2277, 0.6131, 0.4749], ["N", 0.9735, 0.3728, 0.5431], ["N", 0.8153, 0.2394, 0.5684], ["B", 0.0557, 0.2472, 0.2227], ["O", 0.8251, 0.8947, 0.754], ["N", 0.1061, 0.1252, 0.241], ["Al", 0.6076, 0.3469, 0.7522], ["Al", 0.5327, 0.6483, 0.9229], ["O", 0.6093, 0.2541, 0.6361], ["B", 0.248, 0.6843, 0.2545], ["Al", 0.8562, 0.4014, 0.1016], ["N", 0.3208, 0.1419, 0.3006], ["N", 0.6872, 0.0671, 0.5625], ["O", 0.4674, 0.1003, 0.9407], ["B", 0.7017, 0.196, 0.5891], ["O", 0.2585, 0.9966, 0.1622], ["N", 0.784, 0.4242, 0.4389], ["O", 0.3992, 0.8868, 0.3943], ["O", 0.0458, 0.1082, 0.5863], ["B", 0.5864, 0.9924, 0.5836], ["O", 0.8392, 0.5322, 0.2173], ["B", 0.7793, 0.0137, 0.5112], ["O", 0.2121, 0.817, 0.7759], ["N", 0.3859, 0.4205, 0.6008], ["O", 0.8661, 0.7788, 0.921], ["O", 0.5583, 0.0466, 0.335], ["B", 0.7553, 0.7348, 0.9386], ["B", 0.0836, 0.7379, 0.5841], ["O", 0.4214, 0.9948, 0.7746], ["N", 0.8782, 0.3035, 0.9619], ["B", 0.6745, 0.0199, 0.9638], ["B", 0.3464, 0.5898, 0.8062], ["B", 0.0031, 0.8659, 0.1364], ["O", 0.2674, 0.4975, 0.7929], ["O", 0.5543, 0.2823, 0.8822], ["O", 0.3273, 0.6835, 0.1728], ["B", 0.603, 0.4594, 0.062], ["B", 0.1551, 0.0853, 0.6471], ["O", 0.6215, 0.5262, 0.9673], ["O", 0.5715, 0.5025, 0.7421], ["O", 0.0024, 0.5382, 0.4094], ["O", 0.7293, 0.8128, 0.2619], ["O", 0.1907, 0.6764, 0.6262], ["O", 0.0703, 0.8655, 0.6189], ["B", 0.7002, 0.3771, 0.3726], ["N", 0.6867, 0.3607, 0.0918], ["B", 0.131, 0.8291, 0.3732], ["B", 0.8626, 0.3206, 0.8425], ["O", 0.1669, 0.2884, 0.7229], ["Al", 0.2044, 0.4434, 0.236], ["Al", 0.9957, 0.5606, 0.9026], ["O", 0.1228, 0.6485, 0.9364], ["N", 0.8616, 0.9544, 0.4578], ["N", 0.7528, 0.3772, 0.8111], ["B", 0.3649, 0.8062, 0.4884], ["O", 0.1615, 0.4738, 0.5304], ["N", 0.6298, 0.338, 0.2984], ["Al", 0.3601, 0.9919, 0.6418], ["O", 0.6009, 0.8847, 0.6358], ["Al", 0.2185, 0.5173, 0.9457], ["N", 0.3801, 0.6762, 0.4661], ["Al", 0.6296, 0.8219, 0.1209], ["N", 0.322, 0.8461, 0.5916], ["N", 0.3859, 0.6692, 0.7223], ["N", 0.9609, 0.2763, 0.1452], ["O", 0.7361, 0.7151, 0.0561], ["O", 0.9505, 0.2717, 0.7744], ["N", 0.0929, 0.8892, 0.0541], ["O", 0.2862, 0.8679, 0.0065], ["B", 0.0517, 0.0141, 0.2748]]}, "run_times": ["r²SCAN and HSE06 on the channel's crystal in our DFT code (8 atoms): 8 s on 16 vCPUs (Intel Xeon).", "melt, quench and vibrations of the glass with PET-MAD, 6 runs (138 atoms): 3,059 to 3,346 s each on 4 vCPUs (AMD EPYC).", "r²SCAN relaxation of the glass in our DFT code, 6 runs (138 atoms): 122 to 780 s each on 16 vCPUs (AMD EPYC, Intel Xeon).", "levels of the glass in our DFT code, once with HSE06 and twice with dielectric-dependent PBE0, 6 runs (138 atoms): 186 to 564 s each on 16 vCPUs (AMD EPYC, Intel Xeon).", "melt and quench of the insulator on the channel with PET-MAD, 10 runs (305 atoms): 953 to 2,760 s each on 16 vCPUs (AMD EPYC, Intel Xeon).", "r²SCAN relaxation of the stack in our DFT code, 10 runs (401 atoms): 177 to 413 s each on 16 vCPUs (AMD EPYC, Intel Xeon)."]}